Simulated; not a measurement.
{"material": "amorphous Y₀.₈B₀.₂O₁.₀₉N₀.₂₇ on GaN", "family": "amorphous insulators on GaN and silicon carbide", "design": {"channel": "GaN", "host": "Y", "guest": "B", "share": 0.2, "nitrogen": 0.2}, "what": "one cell of amorphous Y₀.₈B₀.₂O₁.₀₉N₀.₂₇", "formula": "Y35B9N12O48", "method": "Quenched from the melt with the learned potential PET-MAD, which also gave the vibrations, and relaxed with its cell in r²SCAN (our DFT code). The gap with vibrations is from one snapshot, so its difference from the gap at rest is noisy. A gap is at Γ. It passes over one filled level for every 20 anions, and up to as many empty ones that are spread over fewer than ten atoms. The optical permittivity is from r²SCAN in VASP.", "check_against_measurements": {"summary": "Barriers for holes were compared with 18 photoemission values from three groups, mostly of simple oxides on GaN. A change of insulator within one group's values was 0.63 eV off, against 1.03 eV for predicting no change, but among the metal oxides alone it was hardly better than predicting no change. Barriers for electrons failed the same check (1.6 eV off, no better than no change), and oxynitrides, the interface's own dipole and the other properties are unchecked.", "properties": {"barrier for holes": {"bar": "missed, with an error in a change of 0.63 eV, where 0.5 was allowed and predicting no change gives 1.03", "least_change_taken_as_resolved": "0.65 eV"}}, "failed": {"barrier for electrons": "an error in a change of 1.63 eV, against a bar of 0.50 and 1.60 for predicting no change"}}, "known_limit": "Against 12 measured cases on GaN and SiC, ten of this method's conduction edges were within about 0.8 eV, as often high as low. MgO's was about 3 eV too low, and that of an oxide of Al and Ti 1.5 eV too high. So a change in the barrier for electrons between insulators was no better than predicting none.", "caveats": ["By our own rule, a cell is partly crystallised if its cations' strongest Bragg peak is over half a perfect crystal's. Glassy ones have 0.15 to 0.4 of it, and some lie between.", "The hybrid's gaps of these glasses can miss those of real films by about 2 eV either way. Silica's is 9.9 eV against a measured 8.9 (Afanas'ev and Stesmans, 2000), and MgO's barriers on GaN are 2.3 eV for holes and 0.1 for electrons, against a measured 1.2 and 2.8 (Supardan and colleagues, 2019)."], "quench_ps": 14.1, "partly_crystallised": false, "density_g_cm3": 4.49, "optical_permittivity_zz": 3.776, "gap_ev": {"r2scan": 3.323, "hse06": 4.16, "dielectric_dependent_pbe0": 5.009, "dielectric_dependent_pbe0_with_vibrations": 4.704}, "cations": {"B": {"anions_around": 2.667, "median_bond_angstrom": 1.396}, "Y": {"anions_around": 6.314, "median_bond_angstrom": 2.322}}, "largest_force_left_ev_angstrom": 0.033, "structure_from_learned_potential": {"lattice_angstrom": [[11.558, 0.0, 0.0], [0.0, 11.558, 0.0], [0.0, 0.0, 11.558]], "sites_fractional": [["O", 0.7982, 0.6408, 0.0109], ["B", 0.0118, 0.2991, 0.4348], ["Y", 0.0675, 0.7233, 0.6247], ["O", 0.1488, 0.0355, 0.7934], ["B", 0.0354, 0.7167, 0.875], ["Y", 0.1569, 0.5702, 0.369], ["O", 0.9661, 0.1448, 0.1612], ["B", 0.5113, 0.3835, 0.226], ["O", 0.0419, 0.625, 0.7929], ["O", 0.0142, 0.4316, 0.9952], ["Y", 0.101, 0.0492, 0.2907], ["O", 0.2465, 0.3196, 0.9873], ["N", 0.1753, 0.4737, 0.1905], ["O", 0.0876, 0.6838, 0.9806], ["Y", 0.9239, 0.3169, 0.8765], ["Y", 0.1571, 0.503, 0.883], ["O", 0.7473, 0.3323, 0.9766], ["O", 0.2257, 0.0401, 0.4333], ["Y", 0.1229, 0.0575, 0.5937], ["O", 0.6264, 0.0173, 0.2332], ["O", 0.6316, 0.1535, 0.7087], ["Y", 0.9445, 0.7945, 0.3473], ["O", 0.1055, 0.7393, 0.4416], ["Y", 0.6315, 0.3204, 0.8027], ["N", 0.8237, 0.5114, 0.2148], ["O", 0.5308, 0.8277, 0.3157], ["O", 0.8369, 0.8943, 0.2196], ["O", 0.7745, 0.9374, 0.7764], ["O", 0.4255, 0.9564, 0.5387], ["O", 0.7371, 0.0613, 0.4677], ["Y", 0.9595, 0.5835, 0.0929], ["Y", 0.3719, 0.5711, 0.6254], ["Y", 0.4892, 0.8211, 0.6505], ["O", 0.4881, 0.3807, 0.6632], ["O", 0.1726, 0.8915, 0.2483], ["N", 0.3062, 0.433, 0.7667], ["O", 0.0811, 0.3467, 0.7719], ["Y", 0.4054, 0.4096, 0.9627], ["O", 0.2119, 0.1924, 0.2388], ["Y", 0.783, 0.7666, 0.8718], ["Y", 0.6624, 0.519, 0.0858], ["O", 0.9633, 0.9779, 0.4143], ["O", 0.8884, 0.7571, 0.5553], ["O", 0.2993, 0.6792, 0.2931], ["O", 0.314, 0.8275, 0.9946], ["Y", 0.2048, 0.2123, 0.8379], ["B", 0.7908, 0.6004, 0.281], ["O", 0.0406, 0.6751, 0.2321], ["Y", 0.4414, 0.1177, 0.6509], ["Y", 0.2719, 0.887, 0.8159], ["B", 0.6155, 0.5856, 0.8133], ["O", 0.6531, 0.8438, 0.5489], ["Y", 0.5666, 0.9806, 0.421], ["Y", 0.8168, 0.0688, 0.2874], ["N", 0.041, 0.1721, 0.9624], ["Y", 0.3032, 0.2188, 0.4001], ["O", 0.3843, 0.7237, 0.5166], ["O", 0.3796, 0.7112, 0.7722], ["Y", 0.1186, 0.2955, 0.1171], ["Y", 0.5216, 0.3783, 0.4652], ["N", 0.8336, 0.1339, 0.9836], ["N", 0.5675, 0.514, 0.8914], ["O", 0.1795, 0.5679, 0.5824], ["N", 0.6614, 0.666, 0.7445], ["Y", 0.7116, 0.6645, 0.5426], ["Y", 0.2684, 0.8473, 0.434], ["O", 0.8012, 0.3303, 0.734], ["O", 0.1008, 0.2311, 0.4771], ["B", 0.9474, 0.1481, 0.0402], ["O", 0.1843, 0.872, 0.6268], ["O", 0.5465, 0.5703, 0.5107], ["Y", 0.786, 0.2103, 0.5881], ["B", 0.25, 0.5177, 0.1158], ["Y", 0.7756, 0.3665, 0.3291], ["B", 0.4002, 0.3597, 0.7424], ["Y", 0.5619, 0.1726, 0.1616], ["Y", 0.167, 0.3788, 0.6008], ["O", 0.2582, 0.194, 0.6442], ["O", 0.632, 0.8506, 0.9734], ["N", 0.3118, 0.5677, 0.0297], ["Y", 0.2067, 0.7516, 0.1362], ["Y", 0.4842, 0.651, 0.3332], ["O", 0.6224, 0.1722, 0.9745], ["N", 0.4489, 0.965, 0.783], ["Y", 0.9582, 0.0148, 0.8409], ["N", 0.9813, 0.8218, 0.8477], ["N", 0.7572, 0.6877, 0.3463], ["O", 0.0297, 0.4164, 0.4364], ["O", 0.452, 0.2917, 0.2773], ["B", 0.7389, 0.2121, 0.9886], ["Y", 0.6207, 0.0108, 0.8592], ["O", 0.9089, 0.246, 0.4041], ["O", 0.3188, 0.4027, 0.477], ["O", 0.9351, 0.0817, 0.6594], ["Y", 0.8235, 0.9342, 0.5835], ["O", 0.4802, 0.1747, 0.4714], ["O", 0.7198, 0.2298, 0.2234], ["Y", 0.4585, 0.7193, 0.9609], ["Y", 0.6629, 0.8299, 0.1749], ["O", 0.7043, 0.3511, 0.4975], ["O", 0.5221, 0.3684, 0.1039], ["O", 0.4263, 0.2652, 0.8188], ["O", 0.5542, 0.6686, 0.1255], ["N", 0.5768, 0.4658, 0.2849]]}, "structure_after_r2scan": {"lattice_angstrom": [[11.444, -0.094, -0.091], [-0.094, 11.766, 0.031], [-0.091, 0.031, 11.386]], "sites_fractional": [["O", 0.8009, 0.6377, 0.0072], ["B", 0.0083, 0.293, 0.4309], ["Y", 0.0689, 0.7222, 0.626], ["O", 0.1525, 0.0352, 0.7924], ["B", 0.0362, 0.713, 0.875], ["Y", 0.1557, 0.5706, 0.3688], ["O", 0.9677, 0.1504, 0.1658], ["B", 0.5116, 0.3855, 0.2243], ["O", 0.0374, 0.6229, 0.7924], ["O", 0.0124, 0.4259, 0.9938], ["Y", 0.1019, 0.0492, 0.2875], ["O", 0.2431, 0.3248, 0.9834], ["N", 0.1765, 0.4723, 0.1915], ["O", 0.0868, 0.6779, 0.9823], ["Y", 0.9234, 0.3082, 0.8759], ["Y", 0.1536, 0.4981, 0.878], ["O", 0.7487, 0.329, 0.9776], ["O", 0.23, 0.0391, 0.43], ["Y", 0.1192, 0.0546, 0.588], ["O", 0.6262, 0.0205, 0.2318], ["O", 0.6295, 0.1517, 0.7126], ["Y", 0.9547, 0.8013, 0.3419], ["O", 0.1079, 0.7364, 0.443], ["Y", 0.6298, 0.319, 0.8061], ["N", 0.8223, 0.5172, 0.2207], ["O", 0.5276, 0.8296, 0.3147], ["O", 0.8424, 0.9067, 0.221], ["O", 0.778, 0.9367, 0.7797], ["O", 0.4256, 0.9542, 0.54], ["O", 0.7381, 0.0581, 0.469], ["Y", 0.9599, 0.5746, 0.0926], ["Y", 0.3728, 0.571, 0.6247], ["Y", 0.49, 0.8207, 0.6543], ["O", 0.4899, 0.3805, 0.6631], ["O", 0.1504, 0.8849, 0.2495], ["N", 0.3062, 0.4316, 0.7626], ["O", 0.0802, 0.3431, 0.7686], ["Y", 0.4037, 0.4145, 0.9609], ["O", 0.2192, 0.1863, 0.2326], ["Y", 0.7843, 0.7668, 0.8725], ["Y", 0.66, 0.5233, 0.088], ["O", 0.9746, 0.9797, 0.4277], ["O", 0.8898, 0.7592, 0.5559], ["O", 0.297, 0.6819, 0.2916], ["O", 0.3138, 0.8283, 0.9983], ["Y", 0.2056, 0.2121, 0.836], ["B", 0.7911, 0.6076, 0.2827], ["O", 0.0397, 0.6707, 0.2322], ["Y", 0.4403, 0.1137, 0.6517], ["Y", 0.2699, 0.8877, 0.8168], ["B", 0.6135, 0.5888, 0.8118], ["O", 0.6537, 0.8456, 0.5484], ["Y", 0.5658, 0.9801, 0.421], ["Y", 0.8153, 0.0771, 0.2886], ["N", 0.0459, 0.167, 0.9648], ["Y", 0.3045, 0.2185, 0.4003], ["O", 0.3836, 0.7242, 0.5191], ["O", 0.3744, 0.7119, 0.774], ["Y", 0.1218, 0.2953, 0.1186], ["Y", 0.5213, 0.383, 0.4641], ["N", 0.8343, 0.1362, 0.9858], ["N", 0.568, 0.5144, 0.889], ["O", 0.1764, 0.5638, 0.5819], ["N", 0.6549, 0.6725, 0.7433], ["Y", 0.7113, 0.672, 0.5393], ["Y", 0.2692, 0.8475, 0.4369], ["O", 0.7988, 0.3266, 0.7339], ["O", 0.1024, 0.2294, 0.4673], ["B", 0.9497, 0.1477, 0.042], ["O", 0.1848, 0.8731, 0.6256], ["O", 0.5466, 0.5722, 0.5074], ["Y", 0.781, 0.2067, 0.5901], ["B", 0.2512, 0.5188, 0.117], ["Y", 0.7806, 0.369, 0.3323], ["B", 0.3995, 0.3584, 0.74], ["Y", 0.5574, 0.1753, 0.1646], ["Y", 0.1666, 0.3767, 0.5962], ["O", 0.2584, 0.1944, 0.6388], ["O", 0.6372, 0.849, 0.9748], ["N", 0.3123, 0.5688, 0.0291], ["Y", 0.2017, 0.7518, 0.1355], ["Y", 0.4837, 0.6525, 0.3279], ["O", 0.6212, 0.1702, 0.9784], ["N", 0.4503, 0.9629, 0.7877], ["Y", 0.9634, 0.0115, 0.8454], ["N", 0.9891, 0.8197, 0.8465], ["N", 0.7577, 0.6989, 0.3392], ["O", 0.0212, 0.4092, 0.43], ["O", 0.4522, 0.2954, 0.2786], ["B", 0.7383, 0.2116, 0.9929], ["Y", 0.6257, 0.0108, 0.8641], ["O", 0.9031, 0.2378, 0.4069], ["O", 0.3179, 0.404, 0.4747], ["O", 0.9351, 0.0836, 0.6641], ["Y", 0.8288, 0.9342, 0.584], ["O", 0.4806, 0.1725, 0.4715], ["O", 0.7188, 0.2339, 0.2251], ["Y", 0.4577, 0.7227, 0.9614], ["Y", 0.6658, 0.8345, 0.1786], ["O", 0.7033, 0.3478, 0.4974], ["O", 0.5227, 0.3672, 0.1015], ["O", 0.424, 0.2663, 0.819], ["O", 0.5559, 0.672, 0.1272], ["N", 0.5759, 0.47, 0.2827]]}, "run_times": ["r²SCAN and HSE06 on the channel's crystal in our DFT code (4 atoms): 11 s on 16 vCPUs (Intel Xeon).", "melt, quench and vibrations of the glass with PET-MAD, 6 runs (104 atoms): 889 to 1,071 s each on 4 vCPUs (Intel Xeon).", "r²SCAN relaxation of the glass in our DFT code, 6 runs (104 atoms): 426 to 1,480 s each on 16 vCPUs (Intel Xeon).", "levels of the glass in our DFT code, once with HSE06 and twice with dielectric-dependent PBE0, 6 runs (104 atoms): 268 to 472 s each on 16 vCPUs (Intel Xeon).", "melt and quench of the insulator on the channel with PET-MAD, 10 runs (285 atoms): 493 to 1,374 s each on 16 vCPUs (AMD EPYC, Intel Xeon).", "r²SCAN relaxation of the stack in our DFT code, 10 runs (375 atoms): 441 to 1,314 s each on 16 vCPUs (Intel Xeon)."]}